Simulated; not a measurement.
{"formula": "La5AgS8", "space_group": "I-4", "property": "band gap under pressure", "method": {"name": "r²SCAN, from cells of slightly less and more volume with the shape and atoms relaxed, at 0 K", "program": "dft", "known_error": "In our tests of r²SCAN on nine mostly stiff crystals without moments, the gap's dE/d ln V was on average 1.0 eV from the measured one and its dE/dP 7 meV per GPa, though a soft crystal's error per GPa can be many times that."}, "notes": ["The remaining notes are on the crystal's structure and ground state.", "r²SCAN puts Cu's and Ag's filled d levels too high, so such a compound's gap is typically 0.6 to 1.1 eV too narrow, and can close."], "structure": {"cell": {"a": 8.705, "c": 8.793}, "sites": [["Ag", "2a", 0, 0, 0], ["La", "2c", 0, 0.5, 0.25], ["La", "8g", 0.1331, 0.2508, 0.6322], ["S", "8g", 0.0677, 0.319, 0.9534], ["S", "8g", 0.0773, 0.1829, 0.3165]], "relaxed_in": "r²SCAN", "starting_structure": "a calculated one from the Materials Project"}, "values": {"gap_slope_with_pressure_meV_per_GPa": -24.0, "gap_slope_with_log_volume_eV": 1.67, "least_direct_gap_slope_with_log_volume_eV": 1.7, "hydrostatic_bulk_modulus_GPa": 69.7}, "ground_state": {"method": "r²SCAN", "program": "dft", "energy_above_hull_meV_per_atom": 28, "band_gap_eV": 1.86, "magnetic_order": "none"}, "notes_on_the_results": {"notes": ["With 2% less and more volume (steps of 0.02 in ln V), and the shape and atoms relaxed, the pressure changes by +1.47 and −1.32 GPa, which is a bulk modulus of 69.7 GPa. Each 1% of volume changes a by 0.36% and c by 0.29%.", "The r²SCAN gap changes by −31 meV when squeezed and by +35 meV when stretched, so dE/d ln V is 1.67 eV and dE/dP is −24.0 meV per GPa.", "The least direct gap changes by −33 meV when squeezed and by +35 meV when stretched, so its dE/d ln V is 1.70 eV and its dE/dP is −24.5 meV per GPa."]}, "run_times": {"this_property": ["r²SCAN relaxation in a fixed cell, 5 runs (14 atoms, 108 k-points): from 9 s (1 step) to 19 s (4 steps) on 16 vCPUs (AMD EPYC), summing to 72 s.", "r²SCAN single point with band energies, 3 runs (14 atoms, 3×3×3 k-mesh, bands at 15 k-points): 14 to 15 s each on 4 vCPUs (AMD EPYC), summing to 43 s.", "Together these used 22 vCPU-minutes."]}}